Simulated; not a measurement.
{"formula": "YNiC2", "space_group": "Amm2", "property": "Bader charges", "method": {"name": "r²SCAN, with Bader's analysis of the density", "program": "our DFT code", "known_error": "In our tests on over 100 crystals, our DFT code's and VASP's mean charges of an element differed by 0.01 e in the median, and by about 0.3 e at most, in perchlorates, where our DFT code's match a calculation with all the electrons."}, "notes": ["A Bader charge is not an oxidation state: in a salt it's usually smaller, and in an alloy it also counts how the atoms share the space.", "Our own script averages the atoms' charges, and gives any maximum of the density on a bond between two like atoms of a non-metal or metalloid to those atoms.", "Electrons between the atoms, as in an electride, count as an atom's unless the density has a maximum there."], "values": {"mean_charges_e": {"Y": 1.86, "Ni": 0.08, "C": -0.97}, "mean_basin_volumes_Å3": {"Y": 13.6, "Ni": 12.7, "C": 11.1}}, "structure": {"cell": {"a": 3.613, "b": 4.484, "c": 5.979}, "sites": [["Y", "2a", 0, 0, 0], ["Ni", "2b", 0.5, 0, 0.3902], ["C", "4e", 0.5, 0.1524, 0.7001]], "relaxed_in": "r²SCAN", "starting_structure": "a calculated one from the Materials Project"}, "ground_state": {"method": "r²SCAN", "program": "our DFT code", "energy_above_hull_meV_per_atom": 0, "magnetic_order": "none"}, "run_times": {"this_property": ["Our DFT code, r²SCAN single point with Bader charges (4 atoms, 4,050 k-points): 38 s on 4 vCPUs (Intel Xeon)."]}}